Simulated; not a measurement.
{"fragment": "COOH", "formula": "CHO2", "covered_by": "hfac*, 2 in the cell, or 1.3 a nm²", "abbreviations": {"hfac": "hexafluoroacetylacetonate, C5HO2F6"}, "face": "Ru(0001)", "about": "Part of a network of reactions for the thermal atomic layer deposition of Ru on itself. The slab was cut from the crystal at rev-vdW-DF2's lattice (a = 2.711, c = 4.276 Å), and is 6.4 Å thick, with its lowest 50% of atoms held. In rev-vdW-DF2's tests of this slab with Cl, CO and an adatom, a finer k-mesh than the energies' moved an energy of adsorption by up to 0.01 eV (0.5%), a wider cell (where the site was the same) by 0.01 eV (0.6%), and more held layers by 0.07 eV (3.3%), where the percentages are of those energies' mean size.", "method": "Plane-wave PAW DFT in our DFT code. rev-vdW-DF2 made the structures and vibrations, from starts that learned potentials proposed, and r²SCAN+rVV10, optB88-vdW and RPBE are single points on those structures. optB88-vdW is close kin to rev-vdW-DF2, so their agreement shows little. RPBE has no dispersion, so it binds large fragments too weakly, to the slab and to each other. A star marks what is adsorbed. Energies are electronic, with no zero-point energy unless they say so. PET-MAD ran with D3 dispersion. The slab is Ru100, with its lowest 50 atoms held, in a cell of 1.59 nm² by 25 Å, with a dipole correction. Its k-mesh is 2×2 shifted for structures and 3×3 shifted for energies, which are extrapolated from a Gaussian smearing of 0.2 eV. Each energy had a search for lower electronic states. rev-vdW-DF2's also tested for a magnet, and the other methods have spin only where it found one. In a bond or a structure the slab's atoms are marked (s) and the layer's (l), and z is from the slab's highest atom under the layer alone. Atoms count as bonded within 1.22 times the sum of their covalent radii plus 0.1 Å, and hollows of different stacking aren't told apart. Wavenumbers are with the slab held still, so by the reduced mass the stretch of a bond to one of its atoms is too low, by up to about half where that atom is much the lighter. The layer is held still too, so the stretch of a heavy atom's bond to one of its light atoms can be several times too low. The layer's copies are spectators, and whatever the equation names is added to them. Every structure has that same count, which stay whole on the slab but are arranged anew, and its energy is taken against the layer alone, as its own search arranged it, which needn't be the lowest way. What is added can squeeze the spectators into the rest of a small cell, which can cost more than on a wide face at this coverage. Only a metal atom that is added, bare or in a complex, may bond to spectators, and not if one of its ligands is their like. Any other bond to one counts as another species, and so as another step. Whether such a layer would form, or last at a process's temperature, isn't tested here.", "the_layer_alone_in_rev-vdW-DF2": {"copies_by_their_bonds": {"C to 1 Ru (×2); C to 2 Ru; O to 2 Ru (×2)": 2}}, "known_errors": ["Against 9 binding energies of H, O and small molecules on Ru, Rh and Ir, derived from measurements, the mean absolute error was 0.33 eV (29% of the mean size) in rev-vdW-DF2, 0.49 (43%) in r²SCAN+rVV10, 0.33 (29%) in optB88-vdW and 0.29 (25%) in RPBE. In rev-vdW-DF2, all of them were too strong. RPBE's error is mostly that of NH₃ and two alkanes, which it binds too weakly or not at all. In rev-vdW-DF2, 7 differences between them of over 0.2 eV (0.61 on average) were 25% off, and 100% had the right sign. So rev-vdW-DF2 missed our pass mark (0.2 eV and 25%, with differences under 50% off and 85% right in sign). Trends between faces are barely tested. No measured case had a halogen, a precursor or a large ligand, or was on Mo or a compound.", "That check is of clean faces. Among spectators only two values were checked, water's binding among O on Ru and CO's barrier to burning among O on Rh (with 0.44 of a layer, against the measured 0.5), and the mean absolute error was 0.18 eV (20% of the mean size) in rev-vdW-DF2, 0.33 (37%) in r²SCAN+rVV10, 0.18 (21%) in optB88-vdW and 0.27 (30%) in RPBE. These are too few for a pass.", "A lower arrangement may exist. A fragment that is no step's reactant has seldom had such a start.", "Of 161 random states and tops on covered faces, a search twice as long from another seed found one lower by over 0.1 eV for 29 (18%), by 1.12 eV at most, and only a higher one for 25. It found one for 1 of the 2 that had none.", "In 14 random cases with no spin in the narrower cells, VASP's r²SCAN+rVV10 gave the saddles' heights over their two ends within 0.008 eV of this program's on average (1.0% of their mean size), and 0.04 eV at worst."], "search": "The learned potential PET-MAD relaxed 73 starts, and then 32 changes to the lowest. Some were set aside, as it broke up (2 starts); it bonded to a spectator (1 start). Another learned potential relaxed the lowest again. DFT relaxed 3 of the proposed structures.", "reaction": "2 H2O(g) + CH4(g) → COOH* + 3.5 H2(g)", "its_energy_eV": {"covered": {"rev-vdW-DF2": 0.93, "r²SCAN+rVV10": 1.03, "optB88-vdW": 0.84, "RPBE": 1.97, "range": "1.13 eV, 95% of their mean size (0.19 eV without RPBE)", "signs": "agree"}, "clean": {"rev-vdW-DF2": 1.01, "r²SCAN+rVV10": 1.11, "optB88-vdW": 0.96, "RPBE": 1.88}}, "rise_from_the_clean_face_eV": {"rev-vdW-DF2": -0.09, "r²SCAN+rVV10": -0.08, "optB88-vdW": -0.12, "RPBE": 0.1, "range": "0.22 eV, of values near zero (0.04 eV without RPBE)", "signs": "differ, but only by RPBE's"}, "in_rev-vdW-DF2": {"bonded": "O to 1 Ru; C to 1 Ru", "bonded_on_the_clean_face": "O to 1 Ru; C to 1 Ru", "bonds_to_the_slab_Å": {"O1–Ru(s)": [2.14], "C2–Ru(s)": [2.05]}, "own_bonds_Å": {"O1–C2": 1.27, "C2–O3": 1.32, "O3–H4": 1.0}, "bader_charge_e": -0.33, "bader_charges_e": {"O1": -1.07, "C2": 1.22, "O3": -1.1, "H4": 0.62}, "work_function_eV": {"the_layer_alone": 5.59, "with_it": 5.62}, "wavenumbers_cm-1": "70 125 182 282 352 475 707 769 1165 1289 1430 3220", "to_the_nearest_spectators_Å": ["H4–O(l) 1.79", "C2–F(l) 3.97"], "structure_Å": "O1 0.00 0.00 1.98; C2 -1.25 -0.15 1.82; O3 -1.96 -0.39 2.91; H4 -2.90 -0.62 2.64; Ru(s) 0.64 0.02 -0.06; Ru(s) -2.00 0.02 -0.09; O(l) -4.22 -1.31 1.67; F(l) -1.19 3.60 3.12"}, "notes": ["Some of the clean face's values are from a cell of another width."], "run_times": ["a search for a fragment's layers with the learned potential PET-MAD (212 atoms): 6,185 s on 16 vCPUs (AMD EPYC).", "anneals by molecular dynamics, and relaxations with a learned potential, and not DFT (128 atoms): 89 s on one shared H100.", "relaxations with a learned potential, and not DFT, 2 runs (128 to 132 atoms): 2 s each on one shared H100.", "rev-vdW-DF2 relaxation of a slab in our DFT code, 7 runs (128 to 132 atoms): 179 to 493 s each on 16 vCPUs (AMD EPYC, Intel Xeon).", "a run of our DFT code that needed more memory (128 atoms): 363 s on 16 vCPUs (AMD EPYC).", "rev-vdW-DF2 single point on a slab in our DFT code, with a search for lower electronic states (128 atoms): 447 s on 32 vCPUs (AMD EPYC).", "a search for a fragment's poses with the learned potential PET-MAD (104 atoms): 451 s on 16 vCPUs (AMD EPYC).", "a search for a fragment's poses among spectators with the learned potential PET-MAD (132 atoms): 438 s on 16 vCPUs (AMD EPYC).", "rev-vdW-DF2 single point on a slab in our DFT code, with a search for lower electronic states, 3 runs (128 to 132 atoms): 69 to 1,790 s each on 16 vCPUs (AMD EPYC, Intel Xeon).", "r²SCAN+rVV10 single point on a slab in our DFT code, with a search for lower electronic states, 2 runs (128 to 132 atoms): 473 to 574 s each on 16 vCPUs (AMD EPYC, Intel Xeon).", "optB88-vdW single point on a slab in our DFT code, with a search for lower electronic states, 2 runs (128 to 132 atoms): 141 to 255 s each on 16 vCPUs (AMD EPYC, Intel Xeon).", "RPBE single point on a slab in our DFT code, with a search for lower electronic states, 2 runs (128 to 132 atoms): 119 to 205 s each on 16 vCPUs (AMD EPYC).", "rev-vdW-DF2 force constants of an adsorbate by finite differences in our DFT code (132 atoms): 1,080 s on 16 vCPUs (AMD EPYC)."]}